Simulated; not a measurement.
{"formula": "MnScInF6", "space_group": "P312", "property": "band gap", "method": {"name": "HSE06, without phonons or spin–orbit coupling", "program": "dft", "known_error": "We have no test on such salts of divalent manganese, and in our tests on ten ionic halides without moments, to which it gave 4 to 6 eV, HSE06 was 1.1 to 2.6 eV narrower than the measured band gap."}, "notes": ["The least direct gap is taken within one spin.", "HSE06's band edges were sought on its k-mesh, at points where the ground state's bands lie at or near their edges, and where its own levels pointed to a narrower gap. So a place that symmetry doesn't fix is usually taken from those bands, and is only rough.", "Excitations within a partly filled d shell can absorb light far below this gap.", "HSE06 with spin–orbit coupling isn't set up here for magnets.", "Spin–orbit coupling, which is left out, may change this gap.", "Coordinates of k are in the reciprocal axes of the conventional cell.", "The remaining notes are on the crystal's structure and ground state.", "r²SCAN+U can choose the wrong magnetic order, or give one to a crystal that really has none."], "caution": "The crystal's structure or ground state is in some doubt; see the notes after the results.", "values": {"band_gap_eV": 4.78, "gap_type": "indirect", "valence_top_at": "near k = (0.67, −0.33, 0.26)", "conduction_bottom_at": "A", "least_direct_gap_eV": 5.14, "least_direct_gap_at": "A", "band_gap_with_spin_orbit_eV": null, "sizes_of_the_largest_moments_within_atomic_spheres_μB": {"Mn": 4.29}}, "structure": {"cell": {"a": 5.631, "c": 5.71}, "sites": [["Mn", "1a", 0, 0, 0], ["Sc", "1c", "1/3", "2/3", 0], ["In", "1f", "2/3", "1/3", 0.5], ["F", "6l", 0.0556, 0.3468, 0.1943]], "relaxed_in": "r²SCAN+U (U = 1.7 eV on Mn)", "starting_structure": "a calculated one from the Alexandria database"}, "ground_state": {"method": "r²SCAN+U", "program": "dft", "energy_above_hull_meV_per_atom": 69, "band_gap_eV": 3.91, "magnetic_order": "ferromagnetic", "kind_of_order_is_decided_in_this_method": false}, "notes_on_the_results": {"notes": ["Both edges belong to the majority spin.", "The remaining notes are on the crystal's structure and ground state.", "The magnetic order is undecided, since the lowest states are too close to rank with confidence.", "The gap depends on the order: in r²SCAN+U and on the same k-points, another state, with opposed spins and no net moment, has a gap that is 0.26 eV wider."]}, "run_times": {"this_property": ["HSE06 single point with band energies (9 atoms, 4×4×4 k-mesh, bands at 3 k-points, spin-polarised): 40 s on 16 vCPUs (AMD EPYC)."]}}